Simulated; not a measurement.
{"material": "amorphous SiO₂/largely crystalline HfO₂ with an oxide layer of 50% Ga and 50% Y", "family": "dipole layers between amorphous silica and largely crystalline hafnia", "design": {"dopant": "Ga", "codopant": "Y", "share": 50}, "added_cations_1e14_per_cm2": {"Ga": 3.63, "Y": 3.63}, "method": "Learned potentials made this structure. NEP89 quenched the two films, and PET-MAD relaxed them, and then, with every mass set to 25 u, melted the middle of the stack at 5000 K, held it at 3200 K for 4.5 ps, cooled it to 1400 K in 9 ps and then to 100 K, and relaxed it. r²SCAN at 500 eV (PAW, Γ point, dipole correction) then relaxed it for up to 12 steps, towards 0.12 eV/Å. Atoms tagged 0 stayed where the potentials put them, and those tagged 2 moved as one body. The undoped stacks' and crystalline oxides' values were calculated beforehand in the DFT code, with the same PAW files. A threshold shift is the vacuum step of a blank, which is the same stack with a layer of HfO₂, less this stack's.", "check_against_measurements": "This method missed its check: for six elements, differences between mean shifts were 0.32 V off, where 0.25 was allowed and predicting no change gives 0.44. That supports a large change's direction, and not its size. The other quantities are unchecked. No measured shift was compared for Ga. Measured with Y alone, in other stacks: −0.14 V for 0.1 nm of its oxide, and −0.22 V for 0.7 nm (Zheng et al., IEEE Transactions on Electron Devices, 2022).", "limits": "There is no silicon channel, gate metal or fixed charge, and the layer was put at the interface by hand. The potentials have no explicit long-range electrostatics. PET-MAD's energies favour large dipoles more than r²SCAN's do, so it probably exaggerates differences between layers. The slab's free faces can set its gap. The melt's height is fixed by an assumed volume for each oxide, which the added thickness mostly repeats.", "note": "This is one small glass. Its step scatters from glass to glass by 0.6 to 1.2 V, depending on the layer, so only the mean of many is a prediction. A state's shares are as the DFT code divides it among the atoms, and another division would give other shares.", "zero_of_the_shifts": "The blank only adds HfO₂ to HfO₂, which should shift nothing, yet its vacuum step lies 0.26 ± 0.05 V from that of the stack with no layer, for an unknown cause. So the zero of these shifts is unsure by about that much, and those from the blank were mostly more negative than the measured ones. This layer's mean shift is negative from the blank and positive from the stack with no layer, so the calculation doesn't show which way it moves a threshold.", "threshold_shift_of_all_cells_V": {"mean": -0.249, "standard_error": 0.071, "cells": 126, "mean_from_the_stack_with_no_layer": 0.009}, "r2SCAN": {"vacuum_step_hafnia_less_silica_eV": -0.536, "slab_gap_eV": 3.816, "highest_filled_state_shares": {"O": 0.95, "Si": 0.0, "Hf": 0.05, "Ga": 0.0, "Y": 0.0}, "lowest_empty_state_shares": {"O": 0.6, "Si": 0.21, "Hf": 0.06, "Ga": 0.05, "Y": 0.08}, "threshold_shift_V": -0.414, "largest_force_left_eV_per_angstrom": 0.087, "dopants": {"Ga": {"effective_coordination_number": 4.14, "oxygen_bond_angstrom": 1.883, "share_of_its_oxygens_on_Si": 0.19, "share_of_its_oxygens_on_Hf": 0.75}, "Y": {"effective_coordination_number": 4.79, "oxygen_bond_angstrom": 2.234, "share_of_its_oxygens_on_Si": 0.6, "share_of_its_oxygens_on_Hf": 0.4}}, "Si_O_Si_bridges": 40, "oxygens_on_one_Si": 15, "O_O_bonds": 0}, "structure_from_the_learned_potentials": {"cell_angstrom": [10.5, 10.5, 29.0], "elements": "O O O O Si O O Si O O O Si O O Si O O Si O O O O O O O O O O Si O Si O Si O O Si O Si O O O O Si O Si O O Si O O Si Si Si O O Si O O O O O Si Si O Si Si O Si Si Si O O O O O O O O O O Hf Hf Hf Hf Hf O Hf O O Hf Hf O O O O O O O O Hf O O O Hf Hf O Hf O O Hf Hf O Hf O O Hf O O O O O O Hf O O Hf Hf Hf O O Hf Hf Hf O Hf O O O O O O O O O Ga O Y Ga O Ga Y Y O O Ga O O O O O O O O Y", "tags": "01000010101100001000110010110110011101110110101010101000111111100011011021212121222121112212122222112212122111122221211112211211211122221111122111111111111111111111", "positions_angstrom": [[1.927, 1.31, 7.696], [0.044, 8.968, 14.514], [3.949, 4.829, 5.924], [0.362, 1.265, 5.575], [1.901, 1.433, 6.063], [4.692, 8.739, 5.44], [7.984, 10.266, 14.369], [2.369, 4.428, 6.054], [8.963, 3.609, 11.349], [0.579, 6.617, 7.498], [2.79, 7.196, 14.105], [7.553, 4.26, 11.829], [9.398, 4.539, 7.275], [5.057, 4.369, 8.125], [8.849, 8.543, 6.12], [2.846, 0.21, 5.548], [6.63, 8.333, 12.082], [0.757, 1.27, 8.812], [10.086, 7.746, 5.399], [2.122, 8.178, 5.919], [9.557, 1.082, 11.371], [7.805, 5.878, 12.177], [7.41, 8.107, 5.487], [7.438, 3.297, 8.501], [5.113, 2.424, 9.931], [5.612, 6.641, 6.734], [4.874, 7.806, 9.42], [2.417, 6.741, 9.669], [5.364, 5.053, 6.694], [0.249, 5.124, 9.613], [2.432, 10.021, 11.75], [6.166, 9.104, 7.558], [8.04, 3.655, 7.024], [0.766, 2.752, 12.499], [7.79, 7.187, 9.864], [9.049, 8.091, 9.307], [9.86, 1.13, 8.007], [10.223, 10.232, 10.815], [3.071, 0.946, 11.088], [0.573, 2.502, 9.862], [2.357, 2.89, 5.501], [8.942, 9.464, 10.18], [9.015, 9.161, 15.044], [6.804, 4.389, 6.213], [10.223, 2.578, 11.298], [1.598, 4.3, 7.51], [1.24, 6.096, 11.911], [5.981, 8.136, 6.251], [2.856, 10.204, 13.322], [1.528, 5.65, 5.3], [4.773, 1.052, 10.748], [9.491, 1.085, 6.42], [6.011, 3.623, 9.259], [8.904, 10.156, 5.968], [3.611, 9.394, 7.746], [0.962, 7.053, 5.981], [6.887, 3.603, 13.11], [10.427, 7.568, 9.983], [5.52, 0.405, 15.577], [0.855, 10.394, 9.634], [6.522, 4.466, 10.552], [4.086, 1.013, 16.048], [3.69, 7.395, 10.436], [8.875, 8.168, 7.694], [4.966, 9.235, 8.637], [0.256, 5.11, 8.013], [4.227, 6.465, 11.613], [7.274, 7.128, 11.376], [3.306, 9.262, 6.147], [0.98, 6.38, 10.363], [5.181, 10.411, 9.687], [8.444, 2.309, 6.2], [2.54, 6.718, 23.638], [0.838, 0.47, 18.017], [2.536, 1.469, 23.641], [7.533, 0.072, 18.219], [6.037, 9.158, 23.697], [2.64, 0.352, 19.903], [4.285, 1.508, 21.687], [0.721, 5.565, 17.994], [9.538, 5.347, 22.167], [4.288, 2.761, 23.271], [0.789, 8.01, 23.269], [9.61, 4.143, 18.403], [7.786, 8.011, 23.268], [4.511, 6.197, 17.844], [0.692, 6.812, 19.544], [1.136, 8.601, 18.762], [7.787, 1.511, 21.686], [0.788, 2.76, 23.27], [0.926, 1.829, 19.59], [2.538, 9.158, 23.7], [3.936, 3.675, 18.211], [0.789, 4.232, 21.881], [0.784, 1.509, 21.685], [2.538, 3.91, 23.698], [9.536, 6.715, 23.639], [7.785, 6.76, 21.684], [6.155, 2.9, 19.279], [1.976, 8.925, 14.735], [6.036, 6.717, 23.639], [9.538, 3.906, 23.692], [6.201, 3.04, 16.393], [2.54, 0.097, 22.172], [9.797, 9.685, 18.402], [6.037, 1.468, 23.641], [6.038, 5.347, 22.168], [5.836, 5.658, 15.812], [9.515, 5.555, 20.018], [7.68, 6.766, 19.465], [4.199, 2.021, 19.564], [7.787, 9.484, 21.881], [6.038, 0.097, 22.171], [9.538, 9.155, 23.692], [6.038, 3.909, 23.696], [7.781, 1.684, 19.551], [4.286, 6.758, 21.682], [8.249, 7.74, 15.076], [2.91, 4.99, 15.982], [2.496, 2.896, 20.094], [5.934, 5.563, 19.931], [4.287, 4.231, 21.881], [4.287, 8.009, 23.269], [9.53, 0.344, 20.009], [9.311, 7.971, 19.315], [7.788, 2.761, 23.269], [2.598, 9.834, 18.011], [5.826, 4.425, 17.853], [4.288, 9.482, 21.882], [6.949, 7.864, 17.766], [4.452, 7.047, 19.633], [3.844, 6.725, 15.987], [9.539, 0.096, 22.169], [0.792, 9.483, 21.882], [2.538, 5.346, 22.168], [7.787, 4.233, 21.88], [5.919, 0.456, 20.053], [5.256, 8.116, 15.153], [0.892, 3.123, 17.925], [4.037, 1.043, 17.704], [9.596, 2.897, 19.946], [9.538, 1.464, 23.642], [0.787, 6.758, 21.684], [2.581, 6.182, 19.974], [6.744, 7.336, 16.01], [0.825, 9.729, 11.929], [5.341, 3.898, 14.57], [6.124, 9.443, 18.864], [3.752, 2.251, 15.067], [2.271, 4.344, 17.595], [5.941, 9.71, 13.655], [7.526, 1.177, 16.262], [2.794, 10.473, 15.928], [2.481, 8.131, 16.547], [2.87, 5.895, 12.746], [6.218, 8.101, 20.137], [3.181, 8.814, 11.064], [4.294, 8.869, 18.605], [3.539, 4.255, 13.186], [9.236, 9.889, 16.488], [7.818, 5.208, 18.046], [5.353, 0.872, 12.224], [8.537, 2.47, 17.735], [2.712, 2.303, 13.107]]}, "structure_after_r2SCAN": {"cell_angstrom": [10.5, 10.5, 29.0], "elements": "O O O O Si O O Si O O O Si O O Si O O Si O O O O O O O O O O Si O Si O Si O O Si O Si O O O O Si O Si O O Si O O Si Si Si O O Si O O O O O Si Si O Si Si O Si Si Si O O O O O O O O O O Hf Hf Hf Hf Hf O Hf O O Hf Hf O O O O O O O O Hf O O O Hf Hf O Hf O O Hf Hf O Hf O O Hf O O O O O O Hf O O Hf Hf Hf O O Hf Hf Hf O Hf O O O O O O O O O Ga O Y Ga O Ga Y Y O O Ga O O O O O O O O Y", "tags": "01000010101100001000110010110110011101110110101010101000111111100011011021212121222121112212122222112212122111122221211112211211211122221111122111111111111111111111", "positions_angstrom": [[1.927, 1.31, 7.696], [0.04, 9.084, 14.454], [3.949, 4.829, 5.924], [0.362, 1.265, 5.575], [1.901, 1.433, 6.063], [4.692, 8.739, 5.44], [7.987, 10.354, 14.301], [2.369, 4.428, 6.054], [8.968, 3.63, 11.354], [0.579, 6.617, 7.498], [2.78, 7.308, 14.053], [7.55, 4.27, 11.83], [9.398, 4.539, 7.275], [5.057, 4.369, 8.125], [8.849, 8.543, 6.12], [2.846, 0.21, 5.548], [6.626, 8.37, 12.076], [0.757, 1.27, 8.812], [10.086, 7.746, 5.399], [2.122, 8.178, 5.919], [9.55, 1.097, 11.355], [7.773, 5.891, 12.176], [7.41, 8.107, 5.487], [7.438, 3.297, 8.501], [5.095, 2.432, 9.876], [5.612, 6.641, 6.734], [4.873, 7.805, 9.404], [2.418, 6.728, 9.646], [5.364, 5.053, 6.694], [0.247, 5.132, 9.609], [2.432, 10.046, 11.699], [6.166, 9.104, 7.558], [8.04, 3.655, 7.024], [0.78, 2.758, 12.475], [7.791, 7.198, 9.875], [9.043, 8.101, 9.309], [9.86, 1.13, 8.007], [10.217, 10.244, 10.81], [3.051, 0.957, 10.996], [0.563, 2.507, 9.848], [2.357, 2.89, 5.501], [8.937, 9.48, 10.168], [9.016, 9.267, 15.002], [6.804, 4.389, 6.213], [10.22, 2.591, 11.292], [1.598, 4.3, 7.51], [1.23, 6.132, 11.9], [5.981, 8.136, 6.251], [2.884, 10.258, 13.256], [1.528, 5.65, 5.3], [4.749, 1.076, 10.7], [9.491, 1.085, 6.42], [6.012, 3.629, 9.254], [8.904, 10.156, 5.968], [3.611, 9.394, 7.746], [0.962, 7.053, 5.981], [6.888, 3.611, 13.111], [10.425, 7.578, 9.969], [5.532, 0.555, 15.505], [0.844, 10.391, 9.619], [6.516, 4.455, 10.555], [4.093, 1.142, 15.984], [3.68, 7.404, 10.415], [8.875, 8.168, 7.694], [4.966, 9.235, 8.637], [0.256, 5.11, 8.013], [4.221, 6.511, 11.612], [7.256, 7.152, 11.383], [3.306, 9.262, 6.147], [0.978, 6.393, 10.35], [5.198, 10.416, 9.673], [8.444, 2.309, 6.2], [2.53, 6.935, 23.56], [0.838, 0.65, 17.93], [2.526, 1.686, 23.563], [7.53, 0.261, 18.142], [6.028, 9.375, 23.619], [2.63, 0.554, 19.822], [4.275, 1.725, 21.609], [0.728, 5.738, 17.921], [9.529, 5.564, 22.089], [4.279, 2.978, 23.193], [0.78, 8.227, 23.19], [9.596, 4.333, 18.318], [7.777, 8.228, 23.19], [4.508, 6.364, 17.782], [0.689, 6.993, 19.467], [1.132, 8.785, 18.702], [7.778, 1.728, 21.608], [0.779, 2.977, 23.191], [0.906, 2.02, 19.506], [2.529, 9.376, 23.622], [3.924, 3.845, 18.13], [0.78, 4.449, 21.802], [0.774, 1.726, 21.607], [2.529, 4.126, 23.62], [9.527, 6.932, 23.561], [7.776, 6.977, 21.606], [6.141, 3.093, 19.23], [1.971, 9.029, 14.688], [6.027, 6.934, 23.561], [9.529, 4.123, 23.614], [6.187, 3.178, 16.358], [2.531, 0.314, 22.094], [9.798, 9.869, 18.34], [6.028, 1.685, 23.563], [6.028, 5.564, 22.09], [5.823, 5.79, 15.748], [9.511, 5.751, 19.931], [7.679, 6.962, 19.395], [4.178, 2.209, 19.494], [7.778, 9.7, 21.803], [6.028, 0.314, 22.093], [9.529, 9.372, 23.614], [6.029, 4.126, 23.617], [7.77, 1.876, 19.471], [4.276, 6.975, 21.604], [8.273, 7.836, 15.058], [2.915, 5.133, 15.907], [2.471, 3.09, 20.0], [5.928, 5.763, 19.857], [4.278, 4.448, 21.803], [4.278, 8.226, 23.191], [9.527, 0.548, 19.927], [9.313, 8.157, 19.235], [7.779, 2.978, 23.191], [2.582, 10.007, 17.944], [5.824, 4.595, 17.805], [4.278, 9.698, 21.804], [6.922, 8.036, 17.706], [4.45, 7.238, 19.563], [3.846, 6.864, 15.938], [9.53, 0.314, 22.091], [0.782, 9.7, 21.804], [2.529, 5.563, 22.09], [7.778, 4.45, 21.802], [5.914, 0.648, 19.97], [5.262, 8.244, 15.095], [0.866, 3.286, 17.824], [4.027, 1.211, 17.628], [9.579, 3.103, 19.862], [9.529, 1.682, 23.563], [0.778, 6.975, 21.606], [2.58, 6.374, 19.904], [6.745, 7.454, 15.966], [0.828, 9.749, 11.91], [5.325, 4.011, 14.543], [6.122, 9.626, 18.801], [3.746, 2.372, 15.0], [2.256, 4.499, 17.518], [5.945, 9.812, 13.622], [7.547, 1.346, 16.179], [2.811, 10.596, 15.846], [2.481, 8.266, 16.496], [2.854, 5.962, 12.746], [6.222, 8.296, 20.079], [3.154, 8.835, 10.996], [4.283, 9.057, 18.554], [3.536, 4.317, 13.127], [9.238, 10.018, 16.428], [7.804, 5.399, 17.968], [5.303, 0.943, 12.186], [8.529, 2.651, 17.652], [2.755, 2.359, 13.034]]}, "run_times": ["melt and quench of 2 cells with the learned potential PET-MAD, 64 runs (164 atoms): 1,965 to 5,488 s each on 4 vCPUs (AMD EPYC, Intel Xeon).", "r²SCAN relaxation, 127 runs (164 atoms): 103 to 983 s each on 16 vCPUs (AMD EPYC, Intel Xeon).", "HSE06 single point, 4 runs (164 atoms): 441 to 606 s each on 16 vCPUs (AMD EPYC)."]}